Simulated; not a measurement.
{"formula": "Pd3AgZn12", "space_group": "P4/mmm", "property": "optical response and colour of a metal", "method": {"name": "r²SCAN", "program": "dft", "known_error": "In our tests on 21 metals, its reflectance near 633 nm missed the measured one by 4 percentage points in the median, but by 19 to 28 in copper, TiN and AuAl₂, and in an earlier test by 38 in VN."}, "notes": ["The spectrum is that of independent particles, without local fields or spin–orbit coupling. The free electrons' damping isn't calculated, but taken as 0.1 eV. The transitions between bands are smeared by 0.1 eV, and their lifetimes, which would smooth peaks and dips, are left out.", "A reflectance is a flat surface's at normal incidence, and the colour is that of its mirror reflection in daylight. They and ε are means over polarisations. The film is free-standing and has that mean ε, and the sunlight is AM1.5G. The sphere is far smaller than the wavelength, and a value for a range is a mean over photon energy.", "The lowest plasmon is taken as the first energy at which ε₁ rises through zero with an ε₂ under 2, or under 5 if that zero is sharp. The strongest peak of energy loss can lie far higher. Over 8 eV ε₁ often grazes zero, so the plasmon can be many eV wide, and another zero could have counted. Its energy hasn't been tested against measurement."], "values": {"unscreened_plasma_energy_of_free_electrons_eV": 8.31, "least_unscreened_plasma_energy_over_polarisations_eV": 8.03, "polarisation_of_plasmon_and_onset": "none, as they are those of the mean ε", "lowest_plasmon_eV": 12.93, "interband_onset_eV": null, "reflectance_percent": {"450 nm": 62, "550 nm": 68, "633 nm": 71, "650 nm": 71}, "permittivity_at_633_nm": {"ε1": -13, "ε2": 14}, "interband_ε2": {"0.5 eV": 48, "0.75 eV": 22, "1 eV": 8.3, "1.25 eV": 4.2, "1.5 eV": 5.6, "2 eV": 13, "3 eV": 8.4, "5 eV": 5.9}, "plasmonic_quality_−ε1/ε2_at_633_nm": 0.95, "colour_CIELAB": {"L*": 86, "a*": 0, "b*": 5, "C*": 5}, "sunlight_absorbed_by_an_opaque_piece_percent": 21, "daylight_through_a_10_nm_film_percent": 29, "width_of_hyperbolic_range_eV": 0.0, "absorption_of_a_small_sphere_in_water_um2_per_um3": {"400 to 700 nm": 20, "700 to 1350 nm": 2.5}, "mean_interband_ε2_from_800_to_2500_nm": 14}, "structure": {"cell": {"a": 3.832, "c": 15.348}, "sites": [["Pd", "1a", 0, 0, 0], ["Pd", "2g", 0, 0, 0.2474], ["Ag", "1b", 0, 0, 0.5], ["Zn", "1c", 0.5, 0.5, 0], ["Zn", "1d", 0.5, 0.5, 0.5], ["Zn", "2h", 0.5, 0.5, 0.2462], ["Zn", "4i", 0, 0.5, 0.1233], ["Zn", "4i", 0, 0.5, 0.37]], "relaxed_in": "r²SCAN", "starting_structure": "a calculated one from the Alexandria database"}, "ground_state": {"method": "r²SCAN", "program": "dft", "energy_above_hull_meV_per_atom": 30, "magnetic_order": "none"}, "notes_on_the_results": {"notes": ["The free electrons' plasma energy is 8.31 eV (8.4 across c and 8.0 along c). With the transitions between bands, the lowest plasmon lies at 12.93 eV, where the mean ε₁ rises through zero and ε₂, with the free electrons' part, is 1.3.", "Up to 8 eV, the mean ε₂ of the transitions between bands has a local peak of 13 at 2.0 eV. It is already over 1 at 0.3 eV, the lowest energy that is looked at, so no onset is given. A clear window, in which it stays under 1 just above the plasmon, is looked for only where the plasmon lies under 5 eV.", "The absorption of a small sphere of it in water has no strong, clear peak between 0.5 and 5 eV, but rises to 89 μm² per μm³ by 5 eV. The sphere's plasmon needs ε₁ near −3.5 and a small ε₂."]}, "run_times": {"this_property": ["r²SCAN single point with independent-particle optics (16 atoms, 256 k-points, 128-point k-mesh for the optics, 197 bands, k·p interpolation between the k-points): 2.8 min on 4 vCPUs (AMD EPYC)."]}}